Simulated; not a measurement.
{"formula": "C22H13BrO3", "space_group": "P-1", "property": "refractive index and optical absorption", "method": {"name": "r²SCAN+rVV10 by independent particles, moved to HSE06's gap, without excitons, local fields, phonons or spin–orbit coupling", "program": "dft", "known_error": "In our tests on three crystals of molecules or rare-gas atoms the refractive index was 6 to 9% too high, partly because their relaxed cells are denser than the measured ones."}, "notes": ["Local fields, which are strong in a molecule or a molecular ion, would lower the index most along its bonds, and can halve the birefringence, though they hardly changed a carbonate's.", "The onsets rest on HSE06's gap, which is too narrow in such crystals, and leave out excitons, which lower a real edge and so take back much of that error, or reverse it. In our two tests, that gap lay 0.3 and 0.4 eV above the measured edge of absorption.", "Coordinates of k are in the reciprocal axes of the conventional cell."], "caution": "The crystal's structure or ground state is in some doubt; see the notes after the results.", "values": {"refractive_index_at_long_wavelengths": 1.97, "electronic_permittivity": 3.89, "refractive_index_at_589_nm": 2.19, "refractive_index_at_589_nm_by_polarisation": {"at 32° from a": 1.71, "at 21° from b": 2.12, "at 30° from c": 2.65}, "birefringence_at_long_wavelengths": 0.558, "birefringence_at_589_nm": 0.935, "abbe_number": null, "onset_of_direct_absorption_at_1_per_μm_eV": 2.49, "onset_above_band_gap_eV": 0.03, "onset_of_direct_absorption_at_10_per_μm_eV": 2.62, "direct_absorption_at_589_nm_per_μm": 0, "efficiency_of_an_ideal_solar_cell_0.5_μm_thick_by_direct_absorption_percent": 12.6}, "structure": {"cell": {"a": 6.825, "b": 10.139, "c": 12.382, "alpha": 75.17, "beta": 76.63, "gamma": 79.74}, "sites": [["C", "2i", 0.0317, 0.2475, 0.453], ["C", "2i", 0.0545, 0.6831, 0.4609], ["C", "2i", 0.0763, 0.8418, 0.5719], ["C", "2i", 0.1816, 0.7556, 0.0382], ["C", "2i", 0.1844, 0.8526, 0.0984], ["C", "2i", 0.2281, 0.79, 0.9195], ["C", "2i", 0.2365, 0.0803, 0.1129], ["C", "2i", 0.235, 0.9834, 0.0416], ["C", "2i", 0.2488, 0.7029, 0.398], ["C", "2i", 0.2698, 0.2203, 0.0517], ["C", "2i", 0.2689, 0.8637, 0.5089], ["C", "2i", 0.2751, 0.9201, 0.8618], ["C", "2i", 0.2801, 0.0193, 0.9215], ["C", "2i", 0.3123, 0.4706, 0.6594], ["C", "2i", 0.3178, 0.2556, 0.9369], ["C", "2i", 0.3272, 0.1583, 0.8671], ["C", "2i", 0.3413, 0.6223, 0.3106], ["C", "2i", 0.3558, 0.7958, 0.4214], ["C", "2i", 0.3691, 0.3914, 0.8636], ["C", "2i", 0.3929, 0.2209, 0.7557], ["C", "2i", 0.4334, 0.3664, 0.7424], ["C", "2i", 0.4471, 0.1683, 0.6509], ["H", "2i", 0.0261, 0.3881, 0.5584], ["H", "2i", 0.0075, 0.8953, 0.6395], ["H", "2i", 0.1422, 0.6542, 0.083], ["H", "2i", 0.1432, 0.8315, 0.1905], ["H", "2i", 0.1831, 0.2628, 0.4046], ["H", "2i", 0.1498, 0.4667, 0.6914], ["H", "2i", 0.2249, 0.7153, 0.8713], ["H", "2i", 0.2355, 0.4691, 0.8702], ["H", "2i", 0.3042, 0.9462, 0.7699], ["H", "2i", 0.3507, 0.9367, 0.5251], ["H", "2i", 0.3513, 0.4487, 0.5745], ["H", "2i", 0.3446, 0.5746, 0.652], ["H", "2i", 0.4876, 0.4286, 0.8896], ["O", "2i", 0.2128, 0.0432, 0.2171], ["O", "2i", 0.2487, 0.5453, 0.2862], ["O", "2i", 0.3403, 0.1019, 0.624], ["Br", "2i", 0.2508, 0.3499, 0.1402]], "relaxed_in": "r²SCAN+rVV10", "starting_structure": "a measured one from the Crystallography Open Database"}, "ground_state": {"method": "r²SCAN+rVV10", "program": "dft", "energy_above_hull_meV_per_atom": 238, "magnetic_order": "none"}, "notes_on_the_results": {"notes": ["Every transition is moved up by 0.67 eV, which makes the least direct gap 2.46 eV, as in HSE06. That is also its band gap.", "The transition across r²SCAN+rVV10's least direct gap, at the zone-boundary point k = (0.5, 0, 0), is forbidden or nearly so: its Kane energy 2|p|²/m is under 0.01 eV. The first transition at that point whose mean Kane energy is 1 eV or more lies 1.72 eV higher.", "Some polarisation reaches 1 per μm at 2.47 eV, and at 3.31 eV all of them do, a spread of 0.84 eV. The first polarisation lies at 50° from c and the last at 14° from a, 69° apart.", "Up to 9 eV, the mean ε₂, smoothed by 0.1 eV, has 5 peaks, of which the lowest in energy and the most prominent are 4.6 at 2.8 eV, 2.6 at 4.3 eV, 3.2 at 5.4 eV and 2.0 at 7.2 eV.", "The mean index rises by 0.5487 from 656 to 486 nm, for an Abbe number of 2.2, which doesn't count, since the crystal absorbs at or near those wavelengths.", "Sunlight (AM1.5G) offers 6.7 mA/cm² above the band gap of 2.46 eV, of which a film 500 nm thick on a mirror, with no reflection at its front, absorbs 6.3. With only the radiative loss of a perfect absorber with that gap, a film's efficiency would be 12.6%.", "The remaining notes are on the crystal's structure and ground state.", "In our tests on crystals of molecules, so narrow a gap in r²SCAN+rVV10 was typically 25 to 40% narrower than HSE06's, which may itself be too narrow."]}, "run_times": {"this_property": ["HSE06 single point with band energies (78 atoms, 12 k-points, bands at 7 k-points): 55 s on 32 vCPUs (Intel Xeon).", "r²SCAN+rVV10 single point with independent-particle optics (78 atoms, 24 k-points, 12-point k-mesh for the optics, 317 bands, k·p interpolation between the k-points): 1.8 min on 16 vCPUs (Intel Xeon).", "r²SCAN+rVV10 single point with independent-particle optics (78 atoms, 24 k-points, 1 k-point for the optics, 102 empty bands): 67 s on 16 vCPUs (Intel Xeon).", "Together these used 75 vCPU-minutes."]}}